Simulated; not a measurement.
{"formula": "La6Ag2Au", "space_group": "P-3m1", "property": "optical response and colour of a metal", "method": {"name": "r²SCAN", "program": "dft", "known_error": "In our tests on 21 metals, its reflectance near 633 nm missed the measured one by 4 percentage points in the median, but by 19 to 28 in copper, TiN and AuAl₂, and in an earlier test by 38 in VN."}, "notes": ["The spectrum is that of independent particles, without local fields or spin–orbit coupling. The free electrons' damping isn't calculated, but taken as 0.1 eV. The transitions between bands are smeared by 0.1 eV, and their lifetimes, which would smooth peaks and dips, are left out.", "A reflectance is a flat surface's at normal incidence, and the colour is that of its mirror reflection in daylight. They and ε are means over polarisations. The film is free-standing and has that mean ε, and the sunlight is AM1.5G. The sphere is far smaller than the wavelength, and a value for a range is a mean over photon energy.", "r²SCAN puts the filled d bands of Ag too high, so any transitions from them begin too low, in a true metal by some tenths of an eV. r²SCAN misplaces the f levels of La, so the transitions from or to them are unreliable.", "The lowest plasmon is taken as the first energy at which ε₁ rises through zero with an ε₂ under 2, or under 5 if that zero is sharp. The strongest peak of energy loss can lie far higher. Over 8 eV ε₁ often grazes zero, so the plasmon can be many eV wide, and another zero could have counted. Its energy hasn't been tested against measurement."], "structure": {"cell": {"a": 5.535, "c": 10.333}, "sites": [["La", "2c", 0, 0, 0.3111], ["La", "2d", "1/3", "2/3", 0.1042], ["La", "2d", "1/3", "2/3", 0.4928], ["Ag", "2d", "1/3", "2/3", 0.7916], ["Au", "1a", 0, 0, 0]], "relaxed_in": "r²SCAN", "starting_structure": "a calculated one from the Alexandria database"}, "values": {"unscreened_plasma_energy_of_free_electrons_eV": 3.18, "least_unscreened_plasma_energy_over_polarisations_eV": 3.02, "polarisation_of_plasmon_and_onset": "none, as they are those of the mean ε", "lowest_plasmon_eV": 10.0, "interband_onset_eV": null, "reflectance_percent": {"450 nm": 57, "550 nm": 66, "633 nm": 67, "650 nm": 67}, "permittivity_at_633_nm": {"ε1": -12, "ε2": 19}, "interband_ε2": {"0.5 eV": 106, "0.75 eV": 49, "1 eV": 36, "1.25 eV": 28, "1.5 eV": 29, "2 eV": 18, "3 eV": 7.9, "5 eV": 5.4}, "plasmonic_quality_−ε1/ε2_at_633_nm": 0.61, "colour_CIELAB": {"L*": 85, "a*": -2, "b*": 7, "C*": 8}, "sunlight_absorbed_by_an_opaque_piece_percent": 34, "daylight_through_a_10_nm_film_percent": 27, "width_of_hyperbolic_range_eV": 0.0, "absorption_of_a_small_sphere_in_water_um2_per_um3": {"400 to 700 nm": 22, "700 to 1350 nm": 4.7}, "mean_interband_ε2_from_800_to_2500_nm": 44}, "ground_state": {"method": "r²SCAN", "program": "dft", "energy_above_hull_meV_per_atom": 65, "magnetic_order": "none"}, "notes_on_the_results": {"notes": ["The free electrons' plasma energy is 3.18 eV (3.3 across c and 3.0 along c). With the transitions between bands, the lowest plasmon lies at 10.00 eV, where the mean ε₁ rises through zero and ε₂, with the free electrons' part, is 0.82.", "The mean ε₂ of the transitions between bands is already over 1 at 0.3 eV, the lowest energy that is looked at, so no onset is given. A clear window, in which it stays under 1 just above the plasmon, is looked for only where the plasmon lies under 5 eV.", "At 633 nm, depending on the polarisation, it reflects 64% across c and 73% along c, a contrast of 9 points.", "The absorption of a small sphere of it in water has no strong, clear peak between 0.5 and 5 eV, but rises to 89 μm² per μm³ by 5 eV. The sphere's plasmon needs ε₁ near −3.5 and a small ε₂."]}, "run_times": {"this_property": ["r²SCAN single point with independent-particle optics (9 atoms, 243 k-points, 209 bands, k·p interpolation between the k-points): 2.3 min on 4 vCPUs (AMD EPYC)."]}}